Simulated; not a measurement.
{"formula": "Ti2Ta2C3", "space_group": "C2/m", "property": "relaxed structure and formation energy", "method": {"name": "r²SCAN", "program": "dft", "known_error": "On alloys and other crystals with few anions or none in our tests, it missed measured formation enthalpies by 0.05 eV per atom and volumes by 1.5% on average. Its competing phases and elements may have used any of our builds. Put on one zero, their energies agreed within 0.13 meV per atom in nine of ten, but about one magnetic run in fifty ended in another state."}, "notes": ["A learned potential took the relaxation's first steps, and DFT finished it. No distortion of lower symmetry was looked for, except any that an order of spins or orbitals brings, so the crystal may be unstable against one.", "The values with spin–orbit coupling rest on a further run, with no atom moved. All the others leave it out.", "The hull is built from a list of measured and predicted phases of these elements, in the same method. Most of those were relaxed by a learned potential and then loosely by DFT, which in a few left the potential's cell as it was.", "In our tests the cohesive energies of 22 transition metals missed by 0.4 eV per atom on average, and a compound carries its elements' errors in proportion.", "The states at the Fermi level are averaged over about 0.1 eV.", "A label such as C1 counts that element's sites, in the structure's order.", "The formation energy is relative to ω-Ti (lower in r²SCAN than its usual form), bcc Ta and graphite."], "structure": {"cell": {"a": 10.176, "b": 3.112, "c": 5.352, "beta": 99.86}, "sites": [["Ti", "4i", 0.3739, 0, 0.1131], ["Ta", "4i", 0.1303, 0, 0.366], ["C", "2a", 0, 0, 0], ["C", "4i", 0.2509, 0, 0.7519]], "relaxed_in": "r²SCAN", "before_relaxation": {"source": "a calculated one from the Alexandria database", "space_group": "C2/m", "cell": {"a": 10.199, "b": 3.126, "c": 5.372, "beta": 99.79}, "sites": [["Ti", "4i", 0.3736, 0, 0.1134], ["Ta", "4i", 0.1304, 0, 0.3661], ["C", "2a", 0, 0, 0], ["C", "4i", 0.2505, 0, 0.7524]]}}, "values": {"formation_energy_eV_per_atom": -0.846, "energy_above_hull_meV_per_atom": 50, "cohesive_energy_eV_per_atom": 7.72, "band_gap_eV": 0.0, "states_at_fermi_level_per_eV_per_atom": 0.29, "unenhanced_sommerfeld_coefficient_mJ_per_K2_per_mol_of_atoms": 0.69, "density_g_per_cm3": 9.82, "volume_Å3_per_atom": 11.93, "magnetic_order": "none", "formation_energy_with_spin_orbit_eV_per_atom": -0.849, "band_gap_with_spin_orbit_eV": 0.0, "states_at_fermi_level_with_spin_orbit_per_eV_per_atom": 0.27, "dimensions_of_bonding": 3, "is_polar": false, "nearest_neighbours_Å": {"Ti–C": 2.12, "Ta–C": 2.13}, "neighbours": {"Ti": "5 C (1 at 2.12, 2 at 2.17 and 2 at 2.21 Å), 7 Ta at 2.99 to 3.20 Å and 5 Ti (1 at 3.02, 2 at 3.03 and 2 at 3.11 Å)", "Ta": "4 C (2 at 2.13, 1 at 2.17 and 1 at 2.21 Å), 7 Ti at 2.99 to 3.20 Å and 5 Ta (2 at 3.04, 2 at 3.11 and 1 at 3.22 Å)", "C1": "4 Ti at 2.17 Å and 2 Ta at 2.17 Å", "C2": "3 Ti (1 at 2.12 and 2 at 2.21 Å) and 3 Ta (2 at 2.13 and 1 at 2.21 Å)"}, "lowest_mixture_of_other_formulas": [{"formula": "TiTa2C2", "space_group": "R-3m", "share_of_atoms": 0.476, "formation_energy_eV_per_atom": -0.853, "structure_is_from": "our own calculations"}, {"formula": "Ti3Ta3C5", "space_group": "Cm", "share_of_atoms": 0.349, "formation_energy_eV_per_atom": -0.912, "structure_is_from": "our own calculations"}, {"formula": "Ti6C5", "space_group": "C2/m", "share_of_atoms": 0.175, "formation_energy_eV_per_atom": -0.984, "structure_is_from": "Alexandria"}], "energy_above_that_mixture_meV_per_atom": 50}, "notes_on_the_results": {"notes": ["Through its 5 C, Ti shares edges with 5 Ti and 3 Ta, and corners with 2 Ti (Ti–C–Ti 180°) and 7 Ta. Through its 4 C, Ta shares edges with 3 Ti and 2 Ta, and corners with 7 Ti and 3 Ta (Ta–C–Ta 94 to 180°).", "Another structure of this formula, one from Alexandria in space group C2/m too but with its atoms arranged differently, lies 29 meV per atom below the crystal. That structure has a formation energy of −0.875 eV per atom and 12.0 Å³ per atom, and is listed with 7 atoms in its primitive cell. On its own mesh of k-points, that structure's gap is zero in r²SCAN.", "No lower state came from starting with parallel or opposed spins.", "Its electrons could fill whole bands, but these overlap the next by at least 0.89 eV."]}, "run_times": {"relaxation_and_ground_state": ["The learned potential PET-MAD, first guess at the structure, which DFT may not use (7 atoms): 11 s on 4 vCPUs (AMD EPYC).", "r²SCAN single point, 9 runs (7 atoms): from 9 s (120 k-points, spin-polarised) to 22 s (432 k-points, spin-polarised, light settings) on 4 vCPUs (AMD EPYC), summing to 2.0 min.", "r²SCAN single point, 4 runs (14 atoms, spin-polarised, light settings): from 9 s (216 k-points) to 18 s (240 k-points) on 16 vCPUs (AMD EPYC), summing to 52 s.", "r²SCAN relaxation (7 atoms, 432 k-points, 6 steps): 9 s on 16 vCPUs (AMD EPYC).", "r²SCAN single point with band energies (7 atoms, 600 k-points, bands at 798 k-points): 12 s on 16 vCPUs (AMD EPYC).", "r²SCAN single point with density of states (7 atoms, 270 k-points, 2,160-point k-mesh for the density of states): 6 s on 16 vCPUs (AMD EPYC).", "r²SCAN+SOC single point with density of states (7 atoms, 270 k-points, 2,160-point k-mesh for the density of states): 23 s on 16 vCPUs (AMD EPYC).", "Together these used 36 vCPU-minutes."]}}